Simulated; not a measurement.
{"formula": "Sr4Ca3Ag2", "space_group": "C2/m", "property": "plasma frequency and Fermi velocity", "method": {"name": "r²SCAN", "program": "The DFT code and BoltzTraP2 26.3.1", "known_error": "In our tests on 28 metals, its plasma frequencies missed the measured ones by 13% in the median and were mostly too high, most of all in the magnets Fe and FeSn, at 1.7 and 2.6 times the measured."}, "notes": ["BoltzTraP2 interpolated the bands from 427 irreducible k-points. The sums over the Fermi surface are at 300 K, without spin–orbit coupling. The plasma frequency is Drude's, unscreened. All electrons are taken to have one mean free path λ, which isn't calculated. Correlations that make electrons heavier are left out.", "These are the figures of the magnetic order that is given, and can change much with that order."], "values": {"plasma_frequency_eV": 2.07, "rms_fermi_velocity_1e5_m_per_s": 3.44, "resistivity_times_mean_free_path_1e-16_ohm_m2": 43.4, "lowest_plasma_frequency_eV": 1.85, "highest_plasma_frequency_eV": 2.2, "resistivity_times_mean_free_path_along_best_axis_1e-16_ohm_m2": 41.3, "resistivity_times_mean_free_path_along_worst_axis_1e-16_ohm_m2": 47.7}, "structure": {"cell": {"a": 18.844, "b": 4.292, "c": 10.143, "beta": 114.72}, "sites": [["Sr", "4i", 0.2308, 0, 0.1509], ["Sr", "4i", 0.3753, 0, 0.6173], ["Ca", "2a", 0, 0, 0], ["Ca", "4i", 0.0733, 0, 0.6963], ["Ag", "4i", 0.3939, 0, 0.0662]], "relaxed_in": "r²SCAN", "starting_structure": "a calculated one from the Alexandria database"}, "ground_state": {"method": "r²SCAN", "program": "dft", "energy_above_hull_meV_per_atom": null, "magnetic_order": "antiferromagnetic"}, "notes_on_the_results": {"notes": ["The plasma frequency is 2.20 eV along b, 2.13 at 28° from [101] and 1.85 at 8° from [10−1], with a root mean square of 2.07. On their own k-mesh, these sums have 0.57 states per eV and atom at the Fermi level.", "The resistivity times λ is 41.3 × 10⁻¹⁶ Ω m² at 20° from [101], 41.6 along b and 47.7 at 16° from [10−1], with a harmonic mean of 43.4.", "The remaining notes are on the crystal's structure and ground state.", "The spin density's absolute value adds up to 2.36 μB per formula unit, and the moments within atomic spheres, without their signs, to 0.07. Before it's relaxed, this state lies 8.4 meV per atom below the one without spin. Another pattern of the spins is too close in energy to rank, so the pattern is in doubt, and with it the bands near the Fermi level. DFT often gives a metal weak moments that the real one lacks, so this one's may not be real.", "The energy above the hull has no value, since the competing phases weren't searched for spins that no one atom holds, which could lower them too."]}, "run_times": {"this_property": ["r²SCAN single point with band energies, 2 runs (9 atoms, 240 k-points, spin-polarised): 8.7 min (bands at 64 k-points) and 11 min (bands at 176 k-points) on 4 vCPUs (Intel Xeon).", "r²SCAN single point with band energies, 3 runs (9 atoms, 240 k-points, spin-polarised): from 4.7 min (bands at 320 k-points) to 5.1 min (bands at 427 k-points) on 16 vCPUs (Intel Xeon), summing to 15 min.", "BoltzTraP2, band interpolation and Boltzmann transport, 3 runs (9 atoms, 12 bands): from 4 s (64 irreducible k-points) to 5 s (427 irreducible k-points) on 4 vCPUs (AMD EPYC), summing to 14 s.", "Together these used 5.2 vCPU-hours."]}}